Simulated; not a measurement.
{"formula": "B8O", "space_group": "P2_1/m", "property": "spin–orbit splittings at the band edges", "method": {"name": "r²SCAN with spin–orbit coupling", "program": "dft", "known_error": "In our tests on 11 semiconductors with no atom heavier than tellurium, r²SCAN's split-off energies were typically 5% under the measured ones (in Carrier and Wei, arXiv:cond-mat/0403409), while its gaps are usually too narrow, and its spin splittings have had only one test against measurement (Sakano et al., arXiv:1205.3005)."}, "notes": ["The bands, and so the gap, were made self-consistent with spin–orbit coupling, with no atom moved.", "The crystal has an inversion, which with time reversal keeps every level twofold, so no band's spins are split.", "Coordinates of k are in the reciprocal axes of the conventional cell.", "The remaining notes are on the crystal's structure and ground state.", "The gap in r²SCAN is typically 20 to 30% too narrow, by our tests."], "structure": {"cell": {"a": 7.336, "b": 5.301, "c": 10.24, "beta": 92.39}, "sites": [["B", "2e", 0.0318, 0.25, 0.1989], ["B", "2e", 0.0452, 0.25, 0.6871], ["B", "2e", 0.2424, 0.25, 0.7965], ["B", "2e", 0.2439, 0.25, 0.9609], ["B", "2e", 0.2488, 0.25, 0.2963], ["B", "2e", 0.2492, 0.25, 0.4611], ["B", "2e", 0.4508, 0.25, 0.0633], ["B", "2e", 0.4498, 0.25, 0.5669], ["B", "4f", 0.0759, 0.0847, 0.0456], ["B", "4f", 0.0807, 0.0806, 0.5433], ["B", "4f", 0.1764, 0.5302, 0.6989], ["B", "4f", 0.1858, 0.5106, 0.1986], ["B", "4f", 0.3086, 0.5121, 0.0567], ["B", "4f", 0.3092, 0.5156, 0.5584], ["B", "4f", 0.4116, 0.0802, 0.7139], ["B", "4f", 0.4173, 0.0837, 0.2094], ["O", "2e", 0.6282, 0.25, 0.5032], ["O", "2e", 0.6314, 0.25, 0.0035], ["O", "2e", 0.8666, 0.25, 0.7429]], "relaxed_in": "r²SCAN", "starting_structure": "a calculated one from the Materials Project"}, "values": {"r²SCAN_gap_without_the_coupling_eV": 2.71, "r²SCAN_gap_with_the_coupling_eV": 2.71, "valence_top_at": "zone-boundary point k = (0.5, 0, 0)", "conduction_bottom_at": "near k = (0.5, 0.46, 0)", "valence_spin_splitting_meV": 0, "valence_spin_splitting_coefficient_α_eV_Å": 0, "conduction_spin_splitting_meV": 0, "conduction_spin_splitting_coefficient_α_eV_Å": 0}, "ground_state": {"method": "r²SCAN", "program": "dft", "energy_above_hull_meV_per_atom": 20, "magnetic_order": "none"}, "notes_on_the_results": {"notes": ["Without the coupling, neither edge is a threefold level that lies clear of the other bands, so no split-off energy is given."]}, "run_times": {"this_property": ["r²SCAN+SOC single point with band energies (54 atoms, 24 k-points, with a search for the band edges over many further k-points): 22 s on 16 vCPUs (AMD EPYC)."]}}